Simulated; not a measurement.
{"formula": "Y2W4Ni3C3", "space_group": "C2/c", "property": "Bader charges", "method": {"name": "r²SCAN, with Bader's analysis of the density", "program": "our DFT code", "known_error": "In our tests on over 100 crystals, our DFT code's and VASP's mean charges of an element differed by 0.01 e in the median, and by about 0.3 e at most, in perchlorates, where our DFT code's match a calculation with all the electrons."}, "notes": ["Sites are numbered by element in the order of the structure's list, and are given only where an element's atoms differ by 0.05 e or more.", "A Bader charge is not an oxidation state: in a salt it's usually smaller, and in an alloy it also counts how the atoms share the space.", "Our own script averages the atoms' charges, and gives any maximum of the density on a bond between two like atoms of a non-metal or metalloid to those atoms.", "Electrons between the atoms, as in an electride, count as an atom's unless the density has a maximum there.", "The values leave out spin–orbit coupling."], "caution": "The crystal's structure or ground state is in some doubt; see the notes after the results.", "structure": {"cell": {"a": 9.312, "b": 5.362, "c": 13.488, "beta": 103.54}, "sites": [["Y", "8f", 0.0384, 0.0825, 0.8717], ["W", "8f", 0.1102, 0.4015, 0.0844], ["W", "8f", 0.2294, 0.4218, 0.4157], ["Ni", "4e", 0, 0.4183, 0.25], ["Ni", "8f", 0.2489, 0.1628, 0.2528], ["C", "4c", 0.25, 0.25, 0], ["C", "8f", 0.0862, 0.2585, 0.4999]], "relaxed_in": "r²SCAN", "starting_structure": "a calculated one from the Open Quantum Materials Database"}, "values": {"mean_charges_e": {"Y": 1.69, "W": 0.95, "Ni": -0.71, "C": -1.69}, "charges_of_unlike_sites_e": {"C1": -1.73, "C2": -1.67}, "mean_basin_volumes_Å3": {"Y": 13.5, "W": 14.6, "Ni": 15.6, "C": 10.6}}, "ground_state": {"method": "r²SCAN", "program": "our DFT code", "energy_above_hull_meV_per_atom": 88, "magnetic_order": "ferromagnetic", "kind_of_order_is_decided_in_this_method": false}, "notes_on_the_results": {"notes": ["The remaining notes are on the crystal's structure and ground state.", "The magnetic order is undecided, since the lowest states are too close to rank with confidence. DFT often gives a metal weak moments that the real one lacks, so this one's may not be real."]}, "run_times": {"this_property": ["Our DFT code, r²SCAN single point with Bader charges (24 atoms, 300 k-points, spin-polarised): 3.7 min on 16 vCPUs (Intel Xeon)."]}}